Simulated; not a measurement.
{"formula": "GdRh3B2", "space_group": "P6/mmm", "property": "surface energy and work function", "of": {"face": "(1 1 -2 1)", "termination": "half a plane of Rh, with GdRh2B2 at 1.02 Å beneath it as cut"}, "method": {"name": "r²SCAN on a slab", "program": "dft", "known_error": "In our r²SCAN tests on four faces of Fe and Ni, work functions were 0.25 to 1.0 eV too low, and Fe's mean surface energy matched measurement; other magnets' are untested."}, "notes": ["The slab was started in the crystal's magnetic order, and no other was tried at the face.", "The surface stress is rough: in our test on one face of a metal, it went from 0.8 to 1.9 N/m with the mesh and the thickness.", "The moments are sizes, for each element's outermost atoms, however deep those lie. Each is within a sphere whose radius is about 0.4 of its atom's shortest bond, so a change in that bond at the face changes the value by that alone.", "The cut leaves half of one plane on each side, and a face that ends in a whole plane can have very different values.", "The slab is bare and stoichiometric. A learned potential (PET-OMat, with Tb for Gd) chose its cut and starting positions, from which r²SCAN relaxed it. A reconstruction may have been missed, and no other thickness was tried.", "The remaining notes are on the crystal's structure and ground state.", "r²SCAN can choose the wrong magnetic order in a metal."], "values": {"surface_energy_J_per_m2": 1.88, "work_function_eV": 4.09, "tensile_surface_stress_averaged_over_directions_N_per_m": 2.3, "outer_atoms_move_out_from_slab_middle_A": {"Rh": -0.34}, "moment_within_spheres_of_topmost_atoms_μB": {"Gd": 7.07}, "their_moment_within_spheres_in_the_crystal_μB": {"Gd": 7.18}}, "structure": {"cell": {"a": 5.461, "c": 3.055}, "sites": [["Gd", "1a", 0, 0, 0], ["Rh", "3g", 0.5, 0, 0.5], ["B", "2c", "1/3", "2/3", 0]], "relaxed_in": "r²SCAN", "starting_structure": "a measured one from the Crystallography Open Database", "slab": {"atoms": 72, "thickness_A": 12.2, "surface_cell": {"a": 8.19, "b": 9.46, "gamma": 90.0}}}, "ground_state": {"method": "r²SCAN", "program": "dft", "energy_above_hull_meV_per_atom": 2, "magnetic_order": "ferromagnetic"}, "notes_on_the_results": {"notes": ["The cut breaks 20.6 Gd–Rh (3.13 Å), 18.1 Rh–Rh (2.73 to 3.05 Å), 15.5 Rh–B (2.19 Å), 10.3 Gd–B (3.15 Å) and 2.6 Gd–Gd (3.05 Å) bonds per nm², for the two new faces together.", "Another cut of this face gives 1.89 J/m², as the mean of its two sides."]}, "run_times": {"this_property": ["The learned potential PET-OMat, first guess at the structure, which DFT may not use (6 atoms): 11 s on 4 vCPUs (AMD EPYC).", "The learned potential PET-OMat, screening and relaxations of candidate slabs, 3 runs (at most 96 atoms): from 28 s (1 face) to 2.9 min (11 faces) on 16 vCPUs, summing to 3.9 min.", "r²SCAN relaxation in a fixed cell, 6 runs (spin-polarised, cell with vacuum): from 25 s (24 atoms, 49 k-points, 6 steps) to 8.9 min (72 atoms, 20 k-points, 8 steps) on 16 vCPUs, summing to 24 min.", "r²SCAN single point, 8 runs (spin-polarised): from 50 s (24 atoms, 100 k-points, cell with vacuum) to 6.7 min (48 atoms, 60 k-points, cell with vacuum) on 16 vCPUs, summing to 24 min.", "r²SCAN single point, 3 runs (6 atoms, spin-polarised): from 37 s (2,200 k-points) to 2.1 min (2,592 k-points) on 4 vCPUs (Intel Xeon), summing to 4.5 min.", "Together these used 14 vCPU-hours.", "These runs were for 6 cuts of its faces together."]}}